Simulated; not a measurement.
{"formula": "C6H4O2NBr", "space_group": "P-1", "property": "electric field gradients and quadrupole couplings", "method": {"name": "r²SCAN+rVV10", "program": "dft", "known_error": "In our tests on 74 crystals, 83 quadrupole couplings of various elements lay typically 10% from the measured ones, and within 25% four times in five, though small ones can be far off."}, "notes": ["The gradients are for atoms at rest. Vzz is the tensor's principal value of largest size. A coupling is the size of eQVzz/h, for the isotope's tabulated quadrupole moment Q (Stone, IAEA, INDC(NDS)-0833, 2021). A site's number counts its element's sites in the structure's order.", "Our tests had no ²H, and no ¹⁴N in a molecule. Where water or a CH₃, NH₃ or NH₄ group turns, a measured coupling is an average, and can be far smaller.", "The remaining notes are on the crystal's structure and ground state.", "In a crystal of molecules, the gap in r²SCAN+rVV10 was typically 35 to 45% narrower than by G₀W₀ in our tests."], "values": {"sites": {"C1": {"Vzz_1e21_V_per_m2": 2.74, "asymmetry": 0.3}, "C2": {"Vzz_1e21_V_per_m2": 3.47, "asymmetry": 0.26}, "C3": {"Vzz_1e21_V_per_m2": -2.96, "asymmetry": 0.78}, "C4": {"Vzz_1e21_V_per_m2": -3.57, "asymmetry": 0.2}, "C5": {"Vzz_1e21_V_per_m2": 3.36, "asymmetry": 0.25}, "C6": {"Vzz_1e21_V_per_m2": 2.63, "asymmetry": 0.22}, "H1": {"Vzz_1e21_V_per_m2": 2.84, "asymmetry": 0.07, "isotope": "2H", "quadrupole_coupling_size_MHz": 0.196, "highest_NQR_line_MHz": 0.151}, "H2": {"Vzz_1e21_V_per_m2": 2.83, "asymmetry": 0.04, "isotope": "2H", "quadrupole_coupling_size_MHz": 0.196, "highest_NQR_line_MHz": 0.149}, "H3": {"Vzz_1e21_V_per_m2": 2.82, "asymmetry": 0.04, "isotope": "2H", "quadrupole_coupling_size_MHz": 0.195, "highest_NQR_line_MHz": 0.148}, "H4": {"Vzz_1e21_V_per_m2": 2.88, "asymmetry": 0.06, "isotope": "2H", "quadrupole_coupling_size_MHz": 0.199, "highest_NQR_line_MHz": 0.153}, "O1": {"Vzz_1e21_V_per_m2": -22.2, "asymmetry": 0.66, "isotope": "17O", "quadrupole_coupling_size_MHz": 13.8, "highest_NQR_line_MHz": 3.85}, "O2": {"Vzz_1e21_V_per_m2": -22.0, "asymmetry": 0.69, "isotope": "17O", "quadrupole_coupling_size_MHz": 13.6, "highest_NQR_line_MHz": 3.78}, "N": {"Vzz_1e21_V_per_m2": -2.5, "asymmetry": 0.06, "isotope": "14N", "quadrupole_coupling_size_MHz": 1.24, "highest_NQR_line_MHz": 0.947}, "Br": {"Vzz_1e21_V_per_m2": 74.9, "asymmetry": 0.15, "Vzz_axis": "towards a neighbouring C", "isotope": "79Br", "quadrupole_coupling_size_MHz": 559, "highest_NQR_line_MHz": 281}}}, "structure": {"cell": {"a": 6.24, "b": 7.248, "c": 7.65, "alpha": 66.01, "beta": 88.19, "gamma": 89.33}, "sites": [["C", "2i", 0.0543, 0.173, 0.2046], ["C", "2i", 0.0901, 0.6792, 0.1712], ["C", "2i", 0.1149, 0.2423, 0.8739], ["C", "2i", 0.1515, 0.7488, 0.8396], ["C", "2i", 0.1896, 0.1686, 0.0592], ["C", "2i", 0.2244, 0.674, 0.0259], ["H", "2i", 0.1092, 0.1174, 0.3497], ["H", "2i", 0.1425, 0.6229, 0.317], ["H", "2i", 0.349, 0.1056, 0.0898], ["H", "2i", 0.3844, 0.6129, 0.0581], ["O", "2i", 0.1826, 0.2877, 0.561], ["O", "2i", 0.4418, 0.181, 0.7588], ["N", "2i", 0.2555, 0.2365, 0.7211], ["Br", "2i", 0.3398, 0.7488, 0.6409]], "relaxed_in": "r²SCAN+rVV10", "starting_structure": "a measured one from the Crystallography Open Database"}, "ground_state": {"method": "r²SCAN+rVV10", "program": "dft", "energy_above_hull_meV_per_atom": 504, "magnetic_order": "none"}, "notes_on_the_results": {"notes": ["By Löwdin's projections, Br's p orbital along the axis of Vzz holds 1.18 electrons, and the two across it 1.93 each on average. These counts move charge from anions to cations, so they compare only between sites with like neighbours, and to about 0.03 electron. In our tests such counts followed large changes of a gradient, but not always those of about 10%.", "The remaining notes are on the crystal's structure and ground state.", "Another structure of this formula, a measured one (COD 8105170) in space group P2_1/c, made of separate C₆H₄O₂NBr molecules whose atoms are bonded differently, lies 230 meV per atom below the crystal."]}, "run_times": {"this_property": ["r²SCAN+rVV10 single point with electric field gradients (28 atoms, 120 k-points): 11 s on 16 vCPUs (AMD EPYC).", "r²SCAN+rVV10 single point (28 atoms, 120 k-points): 19 s on 16 vCPUs (AMD EPYC).", "Together these used 8.0 vCPU-minutes."]}}